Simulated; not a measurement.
{"formula": "Cs4Sb2O5", "space_group": "Cm", "property": "effective masses", "method": {"name": "r²SCAN+rVV10 without spin–orbit coupling or phonons, as the bare bands' conductivity masses, averaged over each edge's carriers at 300 K", "program": "The DFT code and BoltzTraP2 26.3.1", "known_error": "We have no test on bands as narrow as its holes', whose masses depend strongly on the functional, and whose real carriers often hop as small polarons, while in our tests the electrons' masses of 12 semiconductors were 8% off HSE06's."}, "notes": ["A carrier's mass is the harmonic mean over directions.", "The distance to the next band is the least at one k-point, among the states within 0.1 eV of the edge.", "The remaining notes are on the crystal's structure and ground state.", "A real form can lie above another if it is made at high pressure or temperature. DFT can also misrank two forms, as r²SCAN puts rutile above anatase, and hcp Co above bcc.", "The gap in r²SCAN+rVV10 is typically 20 to 30% too narrow, by our tests."], "caution": "The crystal's structure or ground state is in some doubt; see the notes after the results.", "values": {"electron_mass_mₑ": 1.3, "electron_masses_by_direction_mₑ": {"along [101]": 0.63, "along b": 2.2, "at 15° from [10−1]": 3.5}, "electron_density_of_states_mass_mₑ": 2.0, "effective_density_of_conduction_states_at_300_K_per_cm3": 7e+19, "conduction_bottom_at": "Γ", "distance_to_the_next_conduction_band_eV": 0.12, "hole_mass_mₑ": 3.1, "hole_masses_by_direction_mₑ": {"at 11° from a": 2.0, "along b": 3.8, "at 11° from the normal to the ab plane": 4.4}, "hole_density_of_states_mass_mₑ": 3.0, "effective_density_of_valence_states_at_300_K_per_cm3": 1.3e+20, "valence_top_at": "Γ", "distance_to_the_next_valence_band_eV": 0.45}, "structure": {"cell": {"a": 10.508, "b": 6.895, "c": 8.115, "beta": 99.52}, "sites": [["Cs", "2a", 0, 0, 0], ["Cs", "2a", 0.0089, 0, 0.5127], ["Cs", "2a", 0.3316, 0, 0.3497], ["Cs", "2a", 0.6623, 0, 0.6506], ["Sb", "2a", 0.3585, 0, 0.8399], ["Sb", "2a", 0.6562, 0, 0.1825], ["O", "2a", 0.5419, 0, 0.9602], ["O", "4b", 0.0861, 0.2854, 0.287], ["O", "4b", 0.378, 0.2131, 0.6957]], "relaxed_in": "r²SCAN+rVV10", "starting_structure": "a calculated one from the Materials Project"}, "ground_state": {"method": "r²SCAN+rVV10", "program": "dft", "energy_above_hull_meV_per_atom": 11, "magnetic_order": "none"}, "notes_on_the_results": {"notes": ["The remaining notes are on the crystal's structure and ground state.", "The crystal lies 11 meV per atom above another structure of this formula, one built by analogy with a form of Rb₄Sb₂O₅, in space group Pnma."]}, "run_times": {"this_property": ["r²SCAN+rVV10 single point with band energies, 5 runs (11 atoms, 36 k-points): from 11 s (bands at 57 k-points) to 32 s (bands at 320 k-points) on 16 vCPUs (AMD EPYC), summing to 1.9 min.", "r²SCAN+rVV10 single point with band energies (11 atoms, 36 k-points, bands at 27 k-points): 12 s on 4 vCPUs (AMD EPYC).", "BoltzTraP2, band interpolation and Boltzmann transport (11 atoms, 4 bands, 598 irreducible k-points): 24 s on 4 vCPUs (AMD EPYC).", "Together these used 33 vCPU-minutes."]}}